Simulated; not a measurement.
{"formula": "Sr2RhAg", "space_group": "P2_1/m", "property": "relaxed structure and formation energy", "method": {"name": "r²SCAN", "program": "dft", "known_error": "On alloys and other crystals with few anions or none in our tests, it missed measured formation enthalpies by 0.05 eV per atom and volumes by 1.5% on average. Its competing phases and elements may have used any of our builds. Put on one zero, their energies agreed within 0.13 meV per atom in nine of ten, but about one magnetic run in fifty ended in another state."}, "notes": ["A learned potential took the relaxation's first steps, and DFT finished it. No distortion of lower symmetry was looked for, except any that an order of spins or orbitals brings, so the crystal may be unstable against one.", "The hull is built from a list of measured and predicted phases of these elements, in the same method. Most of those were relaxed by a learned potential and then loosely by DFT, which in a few left the potential's cell as it was.", "In our tests the cohesive energies of 22 transition metals missed by 0.4 eV per atom on average, and a compound carries its elements' errors in proportion.", "The states at the Fermi level are averaged over about 0.1 eV.", "A label such as Sr1 counts that element's sites, in the structure's order.", "The formation energy is relative to fcc Sr (ferromagnetic in r²SCAN, unlike the real metal; the moments lower that metal by about 8 meV per Sr atom), fcc Rh and fcc Ag."], "values": {"formation_energy_eV_per_atom": -0.239, "energy_above_hull_meV_per_atom": 28, "cohesive_energy_eV_per_atom": 3.21, "band_gap_eV": 0.0, "states_at_fermi_level_per_eV_per_atom": 0.32, "unenhanced_sommerfeld_coefficient_mJ_per_K2_per_mol_of_atoms": 0.75, "density_g_per_cm3": 5.72, "volume_Å3_per_atom": 28.02, "magnetic_order": "none", "dimensions_of_bonding": 3, "is_polar": false, "nearest_neighbours_Å": {"Rh–Ag": 2.73, "Sr–Rh": 3.16}, "neighbours": {"Sr1": "3 Rh (2 at 3.16 and 1 at 3.21 Å), 4 Ag (1 at 3.20, 2 at 3.28 and 1 at 3.38 Å) and 4 Sr (2 at 3.85 and 2 at 4.01 Å)", "Sr2": "4 Rh (2 at 3.19, 1 at 3.31 and 1 at 3.38 Å), 3 Ag (1 at 3.20 and 2 at 3.28 Å) and 6 Sr (2 at 3.89, 2 at 3.99 and 2 at 4.01 Å)", "Rh": "2 Ag at 2.73 Å (110° apart) and 7 Sr at 3.16 to 3.38 Å", "Ag": "2 Rh at 2.73 Å (110° apart) and 7 Sr (2 at 3.20, 4 at 3.28 and 1 at 3.38 Å)"}, "lowest_mixture_of_other_formulas": [{"formula": "SrAg", "space_group": "Pnma", "share_of_atoms": 0.417, "formation_energy_eV_per_atom": -0.289, "structure_is_from": "the Materials Project"}, {"formula": "Sr5Rh2Ag", "space_group": "I4/mcm", "share_of_atoms": 0.333, "formation_energy_eV_per_atom": -0.232, "structure_is_by_analogy": true}, {"formula": "SrRh2", "space_group": "Fd-3m", "share_of_atoms": 0.25, "formation_energy_eV_per_atom": -0.278, "structure_is_from": "the Materials Project"}], "energy_above_that_mixture_meV_per_atom": 28}, "structure": {"cell": {"a": 6.181, "b": 4.478, "c": 8.652, "beta": 110.61}, "sites": [["Sr", "2e", 0.192, 0.25, 0.4211], ["Sr", "2e", 0.7252, 0.25, 0.9392], ["Rh", "2e", 0.1537, 0.25, 0.7814], ["Ag", "2e", 0.6396, 0.25, 0.2831]], "relaxed_in": "r²SCAN", "before_relaxation": {"source": "a calculated one from the Alexandria database", "space_group": "P2_1/m", "cell": {"a": 6.199, "b": 4.529, "c": 8.684, "beta": 110.68}, "sites": [["Sr", "2e", 0.1921, 0.25, 0.4213], ["Sr", "2e", 0.726, 0.25, 0.9388], ["Rh", "2e", 0.1504, 0.25, 0.7823], ["Ag", "2e", 0.6377, 0.25, 0.2837]]}}, "notes_on_the_results": {"notes": ["Another structure of this formula, one built by analogy with a form of Mg₂RhAg, in space group Fm-3m, lies 79 meV per atom above the crystal.", "No lower state came from starting with parallel or opposed spins."]}, "run_times": {"relaxation_and_ground_state": ["The learned potential PET-MAD, first guess at the structure, which DFT may not use (8 atoms): 10 s on 4 vCPUs (Intel Xeon).", "r²SCAN single point, 8 runs (8 atoms): from 10 s (150 k-points, light settings) to 34 s (150 k-points, spin-polarised, light settings) on 4 vCPUs (AMD EPYC), summing to 2.5 min.", "r²SCAN single point, 5 runs: from 11 s (8 atoms, 378 k-points) to 18 s (16 atoms, 84 k-points, spin-polarised, light settings) on 16 vCPUs (AMD EPYC), summing to 79 s.", "r²SCAN relaxation, 2 runs (8 atoms, 4 steps): 9 s (96 k-points) and 13 s (180 k-points) on 16 vCPUs (AMD EPYC).", "r²SCAN single point with band energies (8 atoms, 200 k-points, bands at 306 k-points): 14 s on 16 vCPUs (AMD EPYC).", "Together these used 41 vCPU-minutes."]}}